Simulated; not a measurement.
{"formula": "RuRhP", "space_group": "F-43m", "property": "orbital make-up of the electronic states", "method": {"name": "r²SCAN, with Löwdin's projections of the states", "program": "our DFT code", "known_error": "In our tests on 61 crystals, our DFT code and VASP agreed within 0.05 eV on a centre and 1 point on a share nine times in ten, but another choice of orbitals often changes a share by 10 to 60% of itself, and typically moves a centre by 0.1 eV, or by 0.3 for an early metal's d and 0.7 for a metal's p."}, "notes": ["Our DFT code projects the states on free atoms' orbitals, made orthogonal by Löwdin's method, and our own script averages over energy, so counts and shares are approximate.", "A shell's centre is the mean energy of the middle 80% of its filled states, over all its element's atoms, and its marks are the means around their 10% and 90% points. Its count includes its share of the bonds, so a formally empty shell has one too.", "Energies are from the Fermi level, and states are counted down to −12 eV, or −17 for P 3p. A shell may have gaps between its marks, so its centre is a mean and needn't be a level. Weight in a distant band can pull a mark far out, and the centre too.", "Densities of states are of both spins, and are converged to about 5%, except beside narrow peaks and in dips. Those at the Fermi level are averaged over about 0.1 eV, so beside a steep edge they take in its tail.", "The rest of the states lies in shells that aren't named, such as most elements' outer s, or in no orbital, as between the atoms. Most metals' empty p shells aren't projected on, so their neighbours' counts and shares take in part of that weight."], "structure": {"cell": {"a": 5.51}, "sites": [["Ru", "4a", 0, 0, 0], ["Rh", "4b", 0.5, 0.5, 0.5], ["P", "4c", 0.25, 0.25, 0.25]], "relaxed_in": "r²SCAN", "starting_structure": "a calculated one from the Alexandria database"}, "values": {"filled_shells": {"Ru 4d": {"electrons_per_atom": 7.3, "centre_eV": -2.45, "lower_mark_eV": -5.7, "upper_mark_eV": -0.4}, "Rh 4d": {"electrons_per_atom": 8.2, "centre_eV": -2.85, "lower_mark_eV": -5.7, "upper_mark_eV": -0.7}, "P 3p": {"electrons_per_atom": 3.3, "centre_eV": -5.57, "lower_mark_eV": -6.9, "upper_mark_eV": -2.7}}, "states_at_the_fermi_level_per_eV_per_atom": 0.93, "mean_states_per_eV_per_atom_in_ranges_from_the_fermi_level": {"−1.5 to 0 eV": 1.13, "−0.3 to 0 eV": 1.16, "0 to 0.3 eV": 0.64, "0 to 1.5 eV": 0.35}, "shares_at_the_fermi_level_percent": {"Ru 4d": 57, "Rh 4d": 27, "P 3p": 6, "the rest": 11}, "states_at_the_fermi_level_per_eV_per_atom_of_its_element": {"Ru 4d": 1.58, "Rh 4d": 0.76, "P 3p": 0.16}}, "ground_state": {"method": "r²SCAN", "program": "our DFT code", "energy_above_hull_meV_per_atom": 49, "magnetic_order": "none"}, "notes_on_the_results": {"notes": ["Within 1.5 eV of the Fermi level the density of states, per eV and atom and averaged over about 0.1 eV, is highest (1.56) at the lower end of that range. Within 1.5 eV of the Fermi level it is lowest (0.18) at the upper end of that range."]}, "run_times": {"this_property": ["Our DFT code, r²SCAN single point with density of states (3 atoms, 11×11×11 k-mesh, 21×21×21 k-mesh for the density of states): 14 s on 4 vCPUs (AMD EPYC)."]}}